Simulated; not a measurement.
{"formula": "MnAlP", "space_group": "Pnma", "property": "orbital make-up of the electronic states", "method": {"name": "r²SCAN, with Löwdin's projections of the states", "program": "our DFT code", "known_error": "In our tests on 61 crystals, our DFT code and VASP agreed within 0.05 eV on a centre and 1 point on a share nine times in ten, but another choice of orbitals often changes a share by 10 to 60% of itself, and typically moves a centre by 0.1 eV, or by 0.3 for an early metal's d and 0.7 for a metal's p."}, "notes": ["Our DFT code projects the states on free atoms' orbitals, made orthogonal by Löwdin's method, and our own script averages over energy, so counts and shares are approximate.", "A shell's centre is the mean energy of the middle 80% of its filled states, over all its element's atoms, and its marks are the means around their 10% and 90% points. Its count includes its share of the bonds, so a formally empty shell has one too.", "Energies are from the Fermi level, and states are counted down to −12 eV, or −17 for Al 3p and P 3p. A shell may have gaps between its marks, so its centre is a mean and needn't be a level. Weight in a distant band can pull a mark far out, and the centre too.", "Densities of states are of both spins, and are converged to about 5%, except beside narrow peaks and in dips. Those at the Fermi level are averaged over about 0.1 eV, so beside a steep edge they take in its tail.", "The rest of the states lies in shells that aren't named, such as most elements' outer s, or in no orbital, as between the atoms. Most metals' empty p shells aren't projected on, so their neighbours' counts and shares take in part of that weight.", "The remaining notes are on the crystal's structure and ground state.", "r²SCAN can give a metal moments that are too large, or that the real one lacks, and can choose the wrong order."], "caution": "The crystal's structure or ground state is in some doubt; see the notes after the results.", "values": {"filled_shells": {"Mn 3d": {"electrons_per_atom": 6.0, "centre_eV": -2.56, "lower_mark_eV": -5.3, "upper_mark_eV": -0.9}, "Al 3p": {"electrons_per_atom": 2.1, "centre_eV": null, "lower_mark_eV": null, "upper_mark_eV": -1.3}, "P 3p": {"electrons_per_atom": 3.7, "centre_eV": -5.34, "lower_mark_eV": -8.2, "upper_mark_eV": -2.0}}, "states_at_the_fermi_level_per_eV_per_atom": 0.23, "mean_states_per_eV_per_atom_in_ranges_from_the_fermi_level": {"−1.5 to 0 eV": 0.49, "−0.3 to 0 eV": 0.19, "0 to 0.3 eV": 0.31, "0 to 1.5 eV": 0.53}, "shares_at_the_fermi_level_percent": {"Mn 3d": 63, "P 3p": 15, "Al 3p": 9, "the rest": 13}, "states_at_the_fermi_level_per_eV_per_atom_of_its_element": {"Mn 3d": 0.43, "Al 3p": 0.063, "P 3p": 0.1}}, "structure": {"cell": {"a": 6.265, "b": 3.34, "c": 7.53}, "sites": [["Mn", "4c", 0.1681, 0.25, 0.0751], ["Al", "4c", -0.0055, 0.25, 0.6543], ["P", "4c", 0.3128, 0.25, 0.3584]], "relaxed_in": "r²SCAN", "starting_structure": "a calculated one from the Alexandria database"}, "ground_state": {"method": "r²SCAN", "program": "our DFT code", "energy_above_hull_meV_per_atom": 217, "magnetic_order": "antiferromagnetic"}, "notes_on_the_results": {"notes": ["Part of Al 3p lies far down, among the s bands, which pull its lower mark down to −13.0 eV, and can pull its centre too, which comes out at −5.72 eV, so neither is given as a value.", "Within 1.5 eV of the Fermi level the density of states, per eV and atom and averaged over about 0.1 eV, is highest (1.01) at +1.40 eV. Within 1.5 eV of the Fermi level it is lowest (0.19) at −0.15 eV.", "The remaining notes are on the crystal's structure and ground state.", "The crystal's relaxation moved far from the starting structure."]}, "run_times": {"this_property": ["Our DFT code, r²SCAN single point with density of states (12 atoms, 330 k-points, 1,980-point k-mesh for the density of states, spin-polarised): 82 s on 16 vCPUs (AMD EPYC)."]}}